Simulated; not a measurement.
{"property": "core-level binding energies and their shifts (XPS)", "surface": "Ir(111), with a quarter layer of O in fcc hollows (2×2)", "species": "AlCl3 (aluminium trichloride), adsorbed whole. Its Al is bonded to 1 O of the surface; 1 of its Cl is bonded to 1 Ir of the surface.", "structure_from": "r²SCAN+rVV10 in our DFT code relaxed it, after a search with a learned potential. It's the lowest structure found in which the adsorbate stays whole, and its reactions, which may lead lower, weren't searched for. In that functional it lies at -2.33 eV from the clean slab and the free adsorbate.", "series": ["Core levels after adsorption of the methylaluminium chlorides on Ir(111), with a quarter layer of O in fcc hollows (2×2), changing the number of Cl", "Core levels after adsorption of compounds of Al on Ir(111), with a quarter layer of O in fcc hollows (2×2), changing the ligands", "Core levels after adsorption of the compounds MCl3 on Ir(111), with a quarter layer of O in fcc hollows (2×2), changing the central atom M", "Core levels after adsorption of AlCl3 on metals with adsorbed O, changing the metal, with its usual cover of O"], "slab": "The slab was cut from the bulk crystal, with 4 atomic layers. The lowest 2 are held at the bulk's places. Here its cell has 64 Ir, 4 O, Al and 3 Cl in all, on 1.02 nm², which makes 0.98 of the added species per nm².", "definition": "A binding energy is the energy that takes one electron out of that atom's core shell, with the other electrons relaxed and the nuclei held, as in the main line of an X-ray photoelectron spectrum (XPS). It counts from the Fermi level. For a shift from a gas, the clean face's work function is added. A shift is this line less the other, so that a positive one is a higher binding energy. Its initial-state part is the change in the depth of the shell's Kohn–Sham level without a hole, and its final-state part is the rest, which is negative where the hole is better screened. Satellites, multiplets and vibrations are left out.", "method": "Plane-wave PAW DFT in VASP 6.6.1, in r²SCAN, RPBE and PBEsol, all on that one structure, with a cutoff of 450 eV, real-space projectors, Gaussian smearing of 0.15 eV, a shifted 3×3 mesh, and the Coulomb kernel cut off across the vacuum. The PAW files are Ir, O, Al_GW and Cl_GW. Each energy is the difference of two self-consistent total energies, with and without the hole (ΔSCF). The hole is spherical and has no spin, and the rest of the core is frozen. The runs have no spin. The electron goes to the Fermi level. Our own classical correction, for a charge and its mirror image with the calculated dipole, takes out the repulsion of the hole's periodic images. Charges are Bader's, from critic2, and count the hole's own. They're only a rough guide to a shift, since a hole makes its atom's basin swell, and the border between two atoms of one element moves easily. So a species' gain of Bader electrons overstates what the hole draws from the slab, most of all where its atom is bonded to the surface. A bond here is a distance within about 0.4 Å of the sum of two covalent radii.", "scale": "The calculation gives only differences, so each functional is made to match one measured line of each element, which no shift depends on: Al 2p3/2 at 72.7 eV from the Fermi level in aluminium (as given by Preobrajenski et al., 2021); Cl 2p3/2 at 207.39 eV in HCl gas (as given by Beach, 1985); Ir 4f7/2 at 60.8 eV from the Fermi level in iridium (as given by the X-Ray Data Booklet); O 1s at 539.9 eV in H2O gas (as given by Ozaki et al., 2016).", "known_errors": "Our lab check was on faces of metals, clean and with atoms or small molecules. r²SCAN missed 19 measured shifts of the substrate's own top atoms by 0.07 eV on average, or 20% of their mean size (RPBE by 0.06 eV and PBEsol by 0.06 eV), and by 0.1 at most, and had the right sign in 15 of the 15 of 0.2 eV or more. It missed 34 binding energies by 0.20 eV on average, or 0.05% (RPBE by 0.26 eV and PBEsol by 0.27 eV), and by 0.7 at most. In a change of those from one species or surface to another it missed by 0.29 eV, or 23% of the changes' mean size. That met our own marks. It had no case like this one, with such a species on this sort of substrate, so these values' errors may be larger. The scale of Al is set in a metallic crystal, and carries over to other materials less well. On such scales r²SCAN's binding energies of gases were off from measurements by -0.1 to +0.1 eV for Sn, -1.2 to -0.3 eV for Ti, -1.1 to -0.3 eV for Cr, +0.3 to +0.4 eV for Fe and +0.2 to +0.9 eV for Co (at most 0.3%), and no other element was tested. A distance between such a line and another element's has that error too, and shifts between like compounds should be surer. On the molecules by which we chose the PAW files, r²SCAN's shifts differed on average from those of all-electron PySCF, whose whole core relaxes, by 0.15 eV for Al (6%; 6 molecules; 0.09 eV in the final-state part alone), 0.09 eV for Cl (3%; 7 molecules; 0.03 eV in the final-state part alone) and 0.03 eV for O (2%; 8 molecules; 0.05 eV in the final-state part alone). No all-electron calculation has tested the frozen core of Ir. In tests on Al, Cu or Ru, a line moved by 0.02 eV on average and 0.07 at most with the holes twice as far apart, at the same coverage (6 holes, in PBEsol); by 0.01 eV on average and 0.02 at most with a finer k-mesh (6 holes, in PBEsol); by 0.04 eV on average and 0.14 at most with a cutoff of 600 eV and exact projectors (6 holes, in r²SCAN). At the top of a tall species the holes' distance moved one by 0.11 eV. No thicker slab of a metal was tested. No shift of a surface species from a free molecule was checked against measurements, and such a one also has the error of the face's vacuum level. The lines are for this coverage, and include the field of the species in the other cells. In three PBEsol tests outside metals, a quarter of the coverage moved a line by 0.14 to 0.37 eV, or 14 to 27% of the species' change to the vacuum level. A line also depends on its structure: bonds 0.02 Å shorter moved one molecule's Hf 4f by 0.22 eV.", "substrate": {"about": "Its own lines are of a hole in a supercell of 64 atoms of the bulk crystal, at the slab's calculated lattice. The scales' crystals have lattices of their own, so even a pure metal's line can differ a little from the one that sets its scale.", "binding_energy_eV": {"Ir 4f7/2": {"r²SCAN": 60.81, "RPBE": 60.81, "PBEsol": 60.81}}, "clean_face's_work_function_eV": {"r²SCAN": 5.71, "RPBE": 5.47, "PBEsol": 5.73}, "work_function_with_the_species_in_r²SCAN_eV": 6.35}, "lines": [{"line": "Al 2p3/2", "atom": "Al1", "which_is": "Al in AlCl3, bonded to 3 Cl, and to O of the surface", "atoms_like_it_with_itself": 1, "bond_lengths_ang": {"Cl": [2.09, 2.09, 2.26], "surface O": [1.8]}, "height_over_the_clean_face's_outermost_heavy_atom_ang": 1.8, "binding_energy_eV": {"r²SCAN": 74.09, "RPBE": 74.07, "PBEsol": 73.9}, "shifts": [{"from": "free AlCl3's Al bonded to 3 Cl", "eV": {"r²SCAN": -2.84, "RPBE": -2.85, "PBEsol": -2.77}, "initial-state_part_in_r²SCAN_eV": -0.8, "final-state_part_in_r²SCAN_eV": -2.04}], "in_r²SCAN": {"bader_charge_without_and_with_the_hole_e": [2.4, 2.6], "species'_gain_of_bader_electrons_with_the_hole": 0.42, "correction_for_the_hole's_images_already_included_eV": -0.11}}, {"line": "Cl 2p3/2", "atom": "Cl2", "which_is": "Cl in AlCl3, bonded to Al, and to Ir of the surface", "atoms_like_it_with_itself": 1, "bond_lengths_ang": {"Al": [2.26], "surface Ir": [2.44]}, "height_over_the_clean_face's_outermost_heavy_atom_ang": 1.2, "binding_energy_eV": {"r²SCAN": 198.49, "RPBE": 198.57, "PBEsol": 198.57}, "shifts": [{"from": "free AlCl3's Cl bonded to Al", "eV": {"r²SCAN": -2.23, "RPBE": -2.3, "PBEsol": -2.14}, "initial-state_part_in_r²SCAN_eV": 0.67, "final-state_part_in_r²SCAN_eV": -2.9}], "in_r²SCAN": {"bader_charge_without_and_with_the_hole_e": [-0.61, -0.04], "species'_gain_of_bader_electrons_with_the_hole": 0.41, "correction_for_the_hole's_images_already_included_eV": -0.05}}, {"line": "Cl 2p3/2", "atom": "Cl3", "which_is": "Cl in AlCl3, bonded to Al", "atoms_like_it_with_itself": 2, "bond_lengths_ang": {"Al": [2.09]}, "height_over_the_clean_face's_outermost_heavy_atom_ang": 2.7, "binding_energy_eV": {"r²SCAN": 198.25, "RPBE": 198.38, "PBEsol": 198.3}, "shifts": [{"from": "free AlCl3's Cl bonded to Al", "eV": {"r²SCAN": -2.47, "RPBE": -2.49, "PBEsol": -2.41}, "initial-state_part_in_r²SCAN_eV": -0.8, "final-state_part_in_r²SCAN_eV": -1.67}], "in_r²SCAN": {"bader_charge_without_and_with_the_hole_e": [-0.79, 0.01], "species'_gain_of_bader_electrons_with_the_hole": 0.27, "correction_for_the_hole's_images_already_included_eV": -0.26}}, {"line": "Ir 4f7/2", "atom": "Ir4", "which_is": "surface Ir bonded to 9 Ir, and to Cl of the species", "atoms_like_it_with_itself": 1, "bond_lengths_ang": {"Ir": "2.71 to 2.74", "species Cl": [2.44]}, "height_over_the_clean_face's_outermost_heavy_atom_ang": -1.2, "binding_energy_eV": {"r²SCAN": 60.44, "RPBE": 60.44, "PBEsol": 60.46}, "shifts": [{"from": "the substrate's own line", "eV": {"r²SCAN": -0.37, "RPBE": -0.37, "PBEsol": -0.35}, "initial-state_part_in_r²SCAN_eV": -0.42, "final-state_part_in_r²SCAN_eV": 0.05}], "in_r²SCAN": {"bader_charge_without_and_with_the_hole_e": [0.08, -0.09], "correction_for_the_hole's_images_already_included_eV": 0.0}}, {"line": "O 1s", "atom": "O5", "which_is": "surface O bonded to 3 Ir, and to Al of the species", "atoms_like_it_with_itself": 1, "bond_lengths_ang": {"Ir": [2.12, 2.12, 2.16], "species Al": [1.8]}, "height_over_the_clean_face's_outermost_heavy_atom_ang": 0.1, "binding_energy_eV": {"r²SCAN": 530.55, "RPBE": 530.63, "PBEsol": 530.85}, "in_r²SCAN": {"bader_charge_without_and_with_the_hole_e": [-1.16, -0.81], "correction_for_the_hole's_images_already_included_eV": -0.01}}], "agreement_of_the_functionals": {"shifts_whose_sign_they_agree_on": 4, "shifts_whose_sign_they_disagree_on": 0, "their_mean_span": "0.09 eV, or 4% of the shifts' mean size"}, "clean_face's_top_atoms'_binding_energies_in_r²SCAN_eV": ["O bonded to 3 Ir, 0.0 Å deep: 530.22", "Ir bonded to O and 9 Ir, 1.2 Å deep: 60.71", "Ir bonded to 9 Ir, 1.3 Å deep: 60.08", "Ir bonded to 12 Ir, 3.4 Å deep: 60.88"], "structure": {"about": "In Å, with z along the outward normal. The atoms with lines are numbered, and the rest of the species and the slab's nearest atoms follow.", "cell_ang": [[10.844, 0.0, 0.0], [-5.422, 9.391, 0.0], [0.0, 0.0, 21.0]], "atoms": ["Al1 0.00 0.00 0.00", "Cl2 -1.91 -1.09 -0.52", "Cl3 -0.49 1.82 0.90", "Ir4 -2.01 -1.16 -2.96", "O5 0.64 0.37 -1.64", "Cl 1.32 -1.36 0.88", "Ir -0.72 1.23 -3.02", "Ir 0.70 -1.24 -3.02", "Ir 2.09 1.21 -3.00", "Ir -0.68 -0.39 -5.20", "Ir -2.03 -2.72 -5.18", "Ir -3.37 -0.39 -5.19", "Ir -0.61 -3.51 -2.96", "Ir -3.45 -3.49 -2.96", "Ir -4.75 -1.24 -2.96", "Ir -3.34 1.23 -2.96", "O -4.74 0.40 -1.76", "O -2.03 -4.29 -1.75", "Ir 0.69 3.52 -3.03", "Ir 3.39 -1.16 -3.03"]}, "run_times": ["the ground state of a slab in VASP, in PBEsol and then RPBE and then r²SCAN (72 atoms): 2,341 s on 16 vCPUs (AMD EPYC).", "a core hole of a slab in VASP, in PBEsol and then RPBE and then r²SCAN, 5 runs (72 atoms): 2,347 to 3,172 s each on 16 vCPUs (AMD EPYC)."]}